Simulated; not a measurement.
{"formula": "MgCd2ZnTe4", "space_group": "I-4", "property": "electronic permittivity and Born charges", "method": {"name": "HSE06 perturbation theory, with the ions held, on the structure from r²SCAN+rVV10", "program": "dft", "known_error": "In our tests of HSE06 on 19 crystals without moments, the electronic permittivity was typically 2% from the measured one, and at worst 35% too low."}, "notes": ["Those differ slightly, which adds to the error of any difference between the runs, and can by itself fail a check.", "The indices and the reflectance, at normal incidence, hold well below the gap and above the vibrations, and the polarisability is by Clausius and Mossotti's relation. A single permittivity is a mean over directions, and the single index and the reflectance follow from the mean electronic permittivity. The principal indices are listed lowest first, and the birefringence is their spread.", "Tensors have x along a and y in the plane of a and b, and a Born tensor is that of the atom at its site's listed position, with a row for each direction of the field. An element's sites are numbered in the structure's order.", "The structure's stability wasn't tested in HSE06.", "The values leave out spin–orbit coupling.", "The remaining notes are on the crystal's structure and ground state.", "The gap in r²SCAN+rVV10 is typically 20 to 30% too narrow, by our tests.", "With spin–orbit coupling a gap in r²SCAN+rVV10 is usually too narrow, so it needn't be nearer the real one than the gap without."], "caution": "Some of these results are doubtful; see the notes after them.", "values": {"electronic_permittivity": 6.51, "refractive_index": 2.55, "principal_refractive_indices": [2.542, 2.557, 2.557], "birefringence": 0.014, "reflectance_below_the_gap": 0.191, "electronic_polarisability_Å3_per_formula_unit": 40.2, "electronic_permittivity_tensor": [[6.54, 0, 0], [0, 6.54, 0], [0, 0, 6.46]], "born_charges_e": [{"site": "Mg", "mean": 1.93, "tensor": [[1.88, 0.03, 0], [-0.03, 1.88, 0], [0, 0, 2.02]]}, {"site": "Cd1", "mean": 2.16, "tensor": [[2.07, -0.03, 0], [0.03, 2.07, 0], [0, 0, 2.33]]}, {"site": "Cd2", "mean": 2.18, "tensor": [[2.29, 0.14, 0], [-0.14, 2.29, 0], [0, 0, 1.95]]}, {"site": "Zn", "mean": 2.07, "tensor": [[2.1, -0.17, 0], [0.17, 2.1, 0], [0, 0, 2.01]]}, {"site": "Te", "mean": -2.08, "tensor": [[-2.09, 0.11, -0.07], [0.1, -2.08, 0.06], [-0.03, 0.05, -2.08]]}]}, "structure": {"cell": {"a": 6.387, "c": 12.766}, "sites": [["Mg", "2a", 0, 0, 0], ["Cd", "2b", 0, 0, 0.5], ["Cd", "2c", 0, 0.5, 0.25], ["Zn", "2d", 0, 0.5, 0.75], ["Te", "8g", 0.2345, 0.2593, 0.8711]], "relaxed_in": "r²SCAN+rVV10", "starting_structure": "a calculated one from the Open Quantum Materials Database"}, "ground_state": {"method": "r²SCAN+rVV10", "program": "dft", "energy_above_hull_meV_per_atom": 8, "magnetic_order": "none"}, "notes_on_the_results": {"notes": ["The field's k-mesh was a little too coarse. So HSE06's response is corrected by two thirds of the change that r²SCAN shows from that mesh to a converged one, since HSE06's electronic permittivity changed by about that share in our tests. Uncorrected, the mean electronic permittivity is 6.42."]}, "run_times": {"this_property": ["HSE06 single point (8 atoms, 16 k-points): 17 s on 16 vCPUs (AMD EPYC).", "HSE06 DFPT permittivity and Born charges with their ground state (8 atoms, 16 k-points): 5.6 min on 16 vCPUs (AMD EPYC).", "HSE06 DFPT permittivity and Born charges with their ground state (8 atoms, 75 k-points): 19 min on 32 vCPUs (AMD EPYC).", "r²SCAN DFPT permittivity and Born charges with their ground state (8 atoms, 16 k-points): 56 s on 4 vCPUs (AMD EPYC).", "r²SCAN DFPT permittivity and Born charges with their ground state (8 atoms, 75 k-points): 68 s on 16 vCPUs (AMD EPYC).", "r²SCAN DFPT permittivity and Born charges with their ground state (8 atoms, 75 k-points, 7×7×7 k-mesh for the density and further k-points of its own for the field's response): 54 s on 16 vCPUs (AMD EPYC).", "Together these used 12 vCPU-hours."]}}